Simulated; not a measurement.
{"formula": "Gd3SbO7", "space_group": "Cmcm", "property": "infrared spectrum", "method": {"name": "r²SCAN, from the harmonic vibrations at Γ and the Born charges, with those charges from Berry phases, and with the electronic permittivity in HSE06", "program": "dft", "known_error": "In our tests of r²SCAN on 200 measured infrared and Raman lines of 41 crystals, half of the frequencies were within 1.6% and nine in ten within 7%, soft ones worst, but no intensity was compared with a measurement; none of those tests was on a magnet."}, "notes": ["By symmetry, the optical modes are 8Ag + 8B1g + 4B2g + 7B3g, seen in Raman spectra alone; 10B1u + 11B2u + 9B3u, seen in infrared spectra alone; and 6Au, seen in neither.", "Only a few kinds of bond are examined in naming a mode's motion, so it may also stretch others.", "The magnetic order has less symmetry than the atoms, and the modes are averaged over its domains, so any splitting that it causes is left out.", "The lines are at their harmonic, transverse frequencies. Stability away from Γ wasn't calculated. Intensities are areas, averaged over directions and for a mole of the formula as it's written. A relative one has the largest as 100, and is null where symmetry forbids the line. Brackets give the direction of the field that is absorbed. Only the main shares of the kinetic energy are given.", "The values leave out spin–orbit coupling.", "The remaining notes are on the crystal's structure and ground state.", "The gap in r²SCAN is typically 20 to 30% too narrow, by our tests.", "r²SCAN can choose the wrong magnetic order, or give one to a crystal that really has none."], "caution": "Some of these results are doubtful; see the notes after them.", "structure": {"cell": {"a": 7.505, "b": 10.64, "c": 7.556}, "sites": [["Gd", "4a", 0, 0, 0], ["Gd", "8g", 0.2343, 0.2659, 0.25], ["Sb", "4b", 0, 0.5, 0], ["O", "4c", 0, 0.1364, 0.25], ["O", "4c", 0, 0.4351, 0.25], ["O", "4c", 0, 0.8706, 0.25], ["O", "16h", 0.1939, 0.3765, 0.5296]], "relaxed_in": "r²SCAN", "starting_structure": "a calculated one from the Materials Project"}, "values": {"infrared_active_lines": 30, "strongest_line_cm-1": 262, "its_intensity_km_per_mol": 1256, "total_intensity_km_per_mol": 9052, "highest_polar_longitudinal_frequency_cm-1": 741, "lines": [{"frequency_cm-1": 38, "symmetry": "Au", "relative_intensity": null, "raman_active": false, "kinetic_energy": "Gd 95%"}, {"frequency_cm-1": 39, "symmetry": "B3u (∥ a)", "relative_intensity": 12, "raman_active": false, "kinetic_energy": "Gd 85%"}, {"frequency_cm-1": 88, "symmetry": "B1u (∥ c)", "relative_intensity": 2, "raman_active": false, "kinetic_energy": "Gd 93%"}, {"frequency_cm-1": 90, "symmetry": "Au", "relative_intensity": null, "raman_active": false, "kinetic_energy": "Gd 92%"}, {"frequency_cm-1": 92, "symmetry": "B2u (∥ b)", "relative_intensity": 3, "raman_active": false, "kinetic_energy": "Gd 69%, Sb 20%"}, {"frequency_cm-1": 99, "symmetry": "B1g", "relative_intensity": null, "raman_active": true, "kinetic_energy": "Gd 96%"}, {"frequency_cm-1": 121, "symmetry": "B1g", "relative_intensity": null, "raman_active": true, "kinetic_energy": "Gd 89%"}, {"frequency_cm-1": 122, "symmetry": "B1u (∥ c)", "relative_intensity": 0, "raman_active": false, "kinetic_energy": "Gd 92%"}, {"frequency_cm-1": 128, "symmetry": "B3u (∥ a)", "relative_intensity": 6, "raman_active": false, "kinetic_energy": "Gd 89%"}, {"frequency_cm-1": 131, "symmetry": "Ag", "relative_intensity": null, "raman_active": true, "kinetic_energy": "Gd 98%"}, {"frequency_cm-1": 133, "symmetry": "B2g", "relative_intensity": null, "raman_active": true, "kinetic_energy": "O 56%, Gd 44%"}, {"frequency_cm-1": 149, "symmetry": "B1u (∥ c)", "relative_intensity": 5, "raman_active": false, "kinetic_energy": "Sb 57%, Gd 37%"}, {"frequency_cm-1": 158, "symmetry": "Au", "relative_intensity": null, "raman_active": false, "kinetic_energy": "Sb 56%, O 37%"}, {"frequency_cm-1": 162, "symmetry": "B1u (∥ c)", "relative_intensity": 1, "raman_active": false, "kinetic_energy": "O 52%, Sb 46%"}, {"frequency_cm-1": 162, "symmetry": "B3u (∥ a)", "relative_intensity": 30, "raman_active": false, "kinetic_energy": "Gd 44%, Sb 28%, O 27%"}, {"frequency_cm-1": 167, "symmetry": "B2u (∥ b)", "relative_intensity": 15, "raman_active": false, "kinetic_energy": "Gd 88%"}, {"frequency_cm-1": 174, "symmetry": "B3g", "relative_intensity": null, "raman_active": true, "kinetic_energy": "Gd 97%"}, {"frequency_cm-1": 175, "symmetry": "B1g", "relative_intensity": null, "raman_active": true, "kinetic_energy": "O 90%"}, {"frequency_cm-1": 177, "symmetry": "B2g", "relative_intensity": null, "raman_active": true, "kinetic_energy": "Gd 55%, O 45%"}, {"frequency_cm-1": 182, "symmetry": "Ag", "relative_intensity": null, "raman_active": true, "kinetic_energy": "Gd 93%"}, {"frequency_cm-1": 187, "symmetry": "B2u (∥ b)", "relative_intensity": 14, "raman_active": false, "kinetic_energy": "Gd 70%, O 23%"}, {"frequency_cm-1": 217, "symmetry": "B2u (∥ b)", "relative_intensity": 2, "raman_active": false, "kinetic_energy": "Gd 64%, O 18%, Sb 18%"}, {"frequency_cm-1": 235, "symmetry": "B1g", "relative_intensity": null, "raman_active": true, "kinetic_energy": "O 100%"}, {"frequency_cm-1": 238, "symmetry": "B1u (∥ c)", "relative_intensity": 35, "raman_active": false, "kinetic_energy": "O 73%, Sb 26%"}, {"frequency_cm-1": 261, "symmetry": "B2u (∥ b)", "relative_intensity": 2, "raman_active": false, "kinetic_energy": "Sb 81%"}, {"frequency_cm-1": 262, "symmetry": "B1u (∥ c)", "relative_intensity": 100, "raman_active": false, "kinetic_energy": "O 87%"}, {"frequency_cm-1": 279, "symmetry": "B2u (∥ b)", "relative_intensity": 87, "raman_active": false, "kinetic_energy": "O 71%, Gd 24%"}, {"frequency_cm-1": 282, "symmetry": "B3u (∥ a)", "relative_intensity": 3, "raman_active": false, "kinetic_energy": "O 95%"}, {"frequency_cm-1": 291, "symmetry": "Ag", "relative_intensity": null, "raman_active": true, "kinetic_energy": "O 99%"}, {"frequency_cm-1": 294, "symmetry": "B2u (∥ b)", "relative_intensity": 23, "raman_active": false, "kinetic_energy": "O 85%"}, {"frequency_cm-1": 312, "symmetry": "B3g", "relative_intensity": null, "raman_active": true, "kinetic_energy": "O 100%"}, {"frequency_cm-1": 321, "symmetry": "Ag", "relative_intensity": null, "raman_active": true, "kinetic_energy": "O 92%"}, {"frequency_cm-1": 323, "symmetry": "Au", "relative_intensity": null, "raman_active": false, "kinetic_energy": "O 96%"}, {"frequency_cm-1": 335, "symmetry": "B1u (∥ c)", "relative_intensity": 9, "raman_active": false, "kinetic_energy": "O 84%, Sb 16%"}, {"frequency_cm-1": 339, "symmetry": "B3u (∥ a)", "relative_intensity": 58, "raman_active": false, "kinetic_energy": "O 79%, Sb 15%"}, {"frequency_cm-1": 353, "symmetry": "B3g", "relative_intensity": null, "raman_active": true, "kinetic_energy": "O 100%"}, {"frequency_cm-1": 353, "symmetry": "Au", "relative_intensity": null, "raman_active": false, "kinetic_energy": "O 64%, Sb 33%"}, {"frequency_cm-1": 354, "symmetry": "B1u (∥ c)", "relative_intensity": 57, "raman_active": false, "kinetic_energy": "O 92%"}, {"frequency_cm-1": 369, "symmetry": "B2g", "relative_intensity": null, "raman_active": true, "kinetic_energy": "O 100%"}, {"frequency_cm-1": 372, "symmetry": "B3g", "relative_intensity": null, "raman_active": true, "kinetic_energy": "O 100%"}, {"frequency_cm-1": 374, "symmetry": "B3u (∥ a)", "relative_intensity": 72, "raman_active": false, "kinetic_energy": "O 84%"}, {"frequency_cm-1": 376, "symmetry": "Ag", "relative_intensity": null, "raman_active": true, "kinetic_energy": "O 100%"}, {"frequency_cm-1": 391, "symmetry": "B1g", "relative_intensity": null, "raman_active": true, "kinetic_energy": "O 97%"}, {"frequency_cm-1": 416, "symmetry": "B2u (∥ b)", "relative_intensity": 36, "raman_active": false, "kinetic_energy": "O 75%, Sb 24%"}, {"frequency_cm-1": 440, "symmetry": "Ag", "relative_intensity": null, "raman_active": true, "kinetic_energy": "O 100%"}, {"frequency_cm-1": 444, "symmetry": "B2u (∥ b)", "relative_intensity": 3, "raman_active": false, "kinetic_energy": "O 97%"}, {"frequency_cm-1": 451, "symmetry": "B3u (∥ a)", "relative_intensity": 8, "raman_active": false, "kinetic_energy": "O 90%"}, {"frequency_cm-1": 455, "symmetry": "B1g", "relative_intensity": null, "raman_active": true, "kinetic_energy": "O 99%"}, {"frequency_cm-1": 462, "symmetry": "B3g", "relative_intensity": null, "raman_active": true, "kinetic_energy": "O 98%"}, {"frequency_cm-1": 483, "symmetry": "B1g", "relative_intensity": null, "raman_active": true, "kinetic_energy": "O 100%"}, {"frequency_cm-1": 498, "symmetry": "B2u (∥ b)", "relative_intensity": 15, "raman_active": false, "kinetic_energy": "O 87%"}, {"frequency_cm-1": 516, "symmetry": "B3u (∥ a)", "relative_intensity": 13, "raman_active": false, "kinetic_energy": "O 98%"}, {"frequency_cm-1": 529, "symmetry": "Ag", "relative_intensity": null, "raman_active": true, "kinetic_energy": "O 100%"}, {"frequency_cm-1": 582, "symmetry": "B1u (∥ c)", "relative_intensity": 21, "raman_active": false, "kinetic_energy": "O 90%", "motion": "stretches Sb–O"}, {"frequency_cm-1": 587, "symmetry": "B2g", "relative_intensity": null, "raman_active": true, "kinetic_energy": "O 100%", "motion": "stretches Sb–O"}, {"frequency_cm-1": 609, "symmetry": "B3g", "relative_intensity": null, "raman_active": true, "kinetic_energy": "O 100%", "motion": "stretches Sb–O"}, {"frequency_cm-1": 626, "symmetry": "B2u (∥ b)", "relative_intensity": 43, "raman_active": false, "kinetic_energy": "O 93%", "motion": "stretches Sb–O"}, {"frequency_cm-1": 634, "symmetry": "Au", "relative_intensity": null, "raman_active": false, "kinetic_energy": "O 93%", "motion": "stretches Sb–O"}, {"frequency_cm-1": 652, "symmetry": "B3u (∥ a)", "relative_intensity": 31, "raman_active": false, "kinetic_energy": "O 95%", "motion": "stretches Sb–O"}, {"frequency_cm-1": 660, "symmetry": "B1g", "relative_intensity": null, "raman_active": true, "kinetic_energy": "O 100%", "motion": "stretches Sb–O"}, {"frequency_cm-1": 708, "symmetry": "Ag", "relative_intensity": null, "raman_active": true, "kinetic_energy": "O 100%", "motion": "stretches Sb–O"}, {"frequency_cm-1": 713, "symmetry": "B1u (∥ c)", "relative_intensity": 15, "raman_active": false, "kinetic_energy": "O 96%", "motion": "stretches Sb–O"}, {"frequency_cm-1": 770, "symmetry": "B3g", "relative_intensity": null, "raman_active": true, "kinetic_energy": "O 100%", "motion": "stretches Sb–O"}]}, "ground_state": {"method": "r²SCAN", "program": "dft", "energy_above_hull_meV_per_atom": 0, "magnetic_order": "antiferromagnetic", "kind_of_order_is_decided_in_this_method": false}, "notes_on_the_results": {"notes": ["The field's k-mesh was a little too coarse. So HSE06's response is corrected by half of the change that PBEsol shows from that mesh to a converged one, since HSE06's electronic permittivity changed by about that share in our tests. Uncorrected, the mean electronic permittivity is 3.84. In our tests HSE06's electronic permittivity was 5% below the measured one in MnO, and 7 to 25% below PBEsol+U's in four oxides.", "The second strongest line, at 279 cm⁻¹, is 87% as strong as the strongest, so a small error could make them change places.", "The Born charges, as means over directions and each element's atoms, are 3.97 for Gd, 4.88 for Sb and −2.40 for O. A line's dipole needn't follow from the mean Born charges, since their principal values run from −3.04 to −1.73 for O.", "The remaining notes are on the crystal's structure and ground state.", "The magnetic order is undecided, since the lowest states are too close to rank with confidence."]}, "run_times": {"this_property": ["r²SCAN finite-difference Γ-point phonons with their ground state (22 atoms, 36 k-points, spin-polarised): 20 min on 16 vCPUs (AMD EPYC).", "r²SCAN single point with Berry-phase polarisation, 30 runs (22 atoms, 48 k-points, spin-polarised): 3.6 to 22 min each on 4 vCPUs, summing to 4.5 h.", "r²SCAN single point with Berry-phase polarisation, 7 runs (22 atoms, 48 k-points, spin-polarised): 82 s to 3.8 min each on 16 vCPUs, summing to 14 min.", "HSE06 single point (22 atoms, 8 k-points, spin-polarised): 33 s on 16 vCPUs (AMD EPYC 9R45).", "HSE06 DFPT permittivity and Born charges with their ground state (22 atoms, 8 k-points, spin-polarised): 21 min on 16 vCPUs (AMD EPYC).", "PBEsol single point (22 atoms, 36 k-points, spin-polarised): 24 s on 4 vCPUs (Intel Xeon 6975P-C).", "PBEsol single point (22 atoms, 128 k-points, spin-polarised): 18 s on 16 vCPUs (AMD EPYC 9R45).", "PBEsol single point with band energies, 2 runs (22 atoms, 128 k-points, spin-polarised): 2.1 min (bands at 27 k-points) and 4.4 min (bands at 74 k-points) on 4 vCPUs (Intel Xeon).", "PBEsol DFPT permittivity and Born charges with their ground state (22 atoms, 8 k-points, spin-polarised): 2.4 min on 4 vCPUs (AMD EPYC 9R45).", "PBEsol DFPT permittivity and Born charges with their ground state (22 atoms, 48 k-points, 4×4×4 k-mesh for the field's response in a reduced basis, spin-polarised): 2.2 min on one H100 GPU.", "Together these used 33 vCPU-hours and 2.2 min of an H100."]}}